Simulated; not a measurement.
{"formula": "PS2", "space_group": "C2", "property": "effective masses", "method": {"name": "r²SCAN+rVV10 without spin–orbit coupling or phonons, as the bare bands' conductivity masses, averaged over each edge's carriers at 300 K", "program": "The DFT code and BoltzTraP2 26.3.1", "known_error": "In our tests against HSE06 with spin–orbit coupling, r²SCAN's mean masses were 8% off for the electrons of 12 semiconductors and 13% off for the holes of nine, which were mostly too light."}, "notes": ["The layers lie in the ab plane.", "A carrier's mass is the harmonic mean over directions.", "The distance to the next band is the least at one k-point, among the states within 0.1 eV of the edge.", "Coordinates of k are in the reciprocal axes of the conventional cell.", "The remaining notes are on the crystal's structure and ground state.", "The gap in r²SCAN+rVV10 is typically 20 to 30% too narrow, by our tests."], "structure": {"cell": {"a": 13.718, "b": 4.229, "c": 11.312, "beta": 122.64}, "sites": [["P", "4c", 0.1393, 0, 0.4524], ["P", "4c", 0.1833, 0.8452, 0.0498], ["S", "4c", 0.0302, 0.1299, 0.9337], ["S", "4c", 0.089, 0.2831, 0.5682], ["S", "4c", 0.1748, 0.6759, 0.8668], ["S", "4c", 0.2047, 0.3332, 0.3662]], "relaxed_in": "r²SCAN+rVV10", "starting_structure": "a calculated one from the Alexandria database"}, "values": {"electron_mass_mₑ": 0.84, "electron_masses_by_direction_mₑ": {"at 5° from a": 0.79, "along b": 0.8, "at 5° from the normal to the ab plane": 0.97}, "electron_mass_within_layers_mₑ": 0.79, "electron_density_of_states_mass_mₑ": 0.93, "effective_density_of_conduction_states_at_300_K_per_cm3": 2.3e+19, "conduction_bottom_at": "zone-boundary point k = (1, 0, −0.5)", "distance_to_the_next_conduction_band_eV": 0.04, "hole_mass_mₑ": 1.2, "hole_masses_by_direction_mₑ": {"along b": 0.68, "at 9° from a": 1.2, "at 9° from the normal to the ab plane": 7.5}, "hole_mass_within_layers_mₑ": 0.88, "hole_density_of_states_mass_mₑ": 2.8, "effective_density_of_valence_states_at_300_K_per_cm3": 1.2e+20, "valence_top_at": "near k = (1, 0.25, 0)", "distance_to_the_next_valence_band_eV": 0.02}, "ground_state": {"method": "r²SCAN+rVV10", "program": "dft", "energy_above_hull_meV_per_atom": 98, "magnetic_order": "none"}, "run_times": {"this_property": ["r²SCAN+rVV10 single point with band energies, 5 runs (12 atoms, 36 k-points): from 5 s (bands at 58 k-points) to 19 s (bands at 280 k-points) on 16 vCPUs (AMD EPYC), summing to 66 s.", "r²SCAN+rVV10 single point with band energies (12 atoms, 36 k-points, bands at 1 k-point): 7 s on 4 vCPUs (AMD EPYC).", "BoltzTraP2, band interpolation and Boltzmann transport (12 atoms, 4 bands, 566 irreducible k-points): 4 s on 4 vCPUs (AMD EPYC).", "Together these used 18 vCPU-minutes."]}}